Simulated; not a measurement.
{"formula": "Ge5Te4Se", "space_group": "I4/mmm", "property": "Raman spectrum", "method": {"name": "harmonic modes at Γ, from force constants by displacements in r²SCAN+rVV10, and Raman tensors by perturbation theory in r²SCAN, with Placzek's formula for a powder's areas at 532 nm and 300 K, off resonance", "program": "The DFT code, with our own scripts for the modes, their symmetries and their areas", "known_error": "In our tests on 40 insulators, half of 110 measured Raman lines were met within 1.4%, and nine in ten within 7%; none of those crystals had an imaginary mode at Γ."}, "notes": ["Strongest means of largest area. Widths aren't calculated, and a narrow line may stand taller.", "A mode whose frequency is imaginary or zero has no Raman strength.", "Only a few kinds of bond are examined in naming a mode's motion, so it may also stretch others.", "A negative frequency is an imaginary one.", "The k-points can move a metal's low modes far: in our tests a denser mesh raised one by half in one metal, and made a large imaginary one real in another.", "The values leave out spin–orbit coupling."], "caution": "Some of these results are doubtful; see the notes after them.", "values": {"lines_allowed_by_symmetry": 8, "strongest_line_cm-1": null, "strongest_line_percent_of_area": null, "strongest_line_efficiency_1e-9_per_cm_per_sr": null, "total_efficiency_1e-9_per_cm_per_sr": null, "lines": [{"frequency_cm-1": -15, "symmetry": "Eg", "area_percent_of_strongest": null, "kinetic_energy_and_motion": "Ge 96%; stretches Ge–Te"}, {"frequency_cm-1": 16, "symmetry": "Eg", "area_percent_of_strongest": null, "kinetic_energy_and_motion": "Ge 99%; stretches Ge–Te"}, {"frequency_cm-1": 45, "symmetry": "Eg", "area_percent_of_strongest": null, "kinetic_energy_and_motion": "Te 96%"}, {"frequency_cm-1": 74, "symmetry": "Eg", "area_percent_of_strongest": null, "kinetic_energy_and_motion": "Te 99%"}, {"frequency_cm-1": 77, "symmetry": "A1g", "area_percent_of_strongest": null, "kinetic_energy_and_motion": "Ge 94%"}, {"frequency_cm-1": 98, "symmetry": "A1g", "area_percent_of_strongest": null, "kinetic_energy_and_motion": "Te 67%, Ge 33%"}, {"frequency_cm-1": 100, "symmetry": "A1g", "area_percent_of_strongest": null, "kinetic_energy_and_motion": "Te 94%; stretches Ge–Te"}, {"frequency_cm-1": 133, "symmetry": "A1g", "area_percent_of_strongest": null, "kinetic_energy_and_motion": "Ge 67%, Te 33%; stretches Ge–Te"}], "optical_modes_by_where_symmetry_allows_them": {"Raman": "4A1g + 4Eg", "infrared": "5A2u + 5Eu"}, "mean_electronic_permittivity": null}, "structure": {"cell": {"a": 4.158, "c": 29.33}, "sites": [["Ge", "2a", 0, 0, 0], ["Ge", "4e", 0, 0, 0.2013], ["Ge", "4e", 0, 0, 0.4046], ["Te", "4e", 0, 0, 0.0994], ["Te", "4e", 0, 0, 0.3012], ["Se", "2b", 0, 0, 0.5]], "relaxed_in": "r²SCAN+rVV10", "starting_structure": "a calculated one from the Materials Project"}, "ground_state": {"method": "r²SCAN+rVV10", "program": "dft", "energy_above_hull_meV_per_atom": 70, "magnetic_order": "none"}, "notes_on_the_results": {"notes": ["In r²SCAN+rVV10 the crystal has almost no gap, so any laser would be in resonance.", "In r²SCAN+rVV10 the least direct gap is only 0.09 eV, under our limit of 0.7 eV, below which a response of third order depends strongly on the gap, and may not be converged. So the lines' areas, the permittivity and any longitudinal frequency are unsettled, and nothing that rests on them counts as a value.", "Its lines under 50 cm⁻¹ aren't counted among the strongest, in the shares or in the efficiencies. They lie close to the laser's own line, and their areas go nearly as the inverse square of an unsure frequency. As calculated, and in percent of the strongest line above 50 cm⁻¹, those areas are 4 at 16 and 15 at 45 cm⁻¹.", "By the unsettled areas, the line of largest area above 50 cm⁻¹, at 77 cm⁻¹ and of symmetry A1g, has an efficiency of 5908678 × 10⁻⁹ per cm and steradian, and 71% of the area of all the lines above 50 cm⁻¹. Together, they have 8346016 × 10⁻⁹ per cm and steradian.", "In the vibration at 77 cm⁻¹, with the largest move of an atom taken as 0.1 Å, the first-order changes of length include −0.08 to +0.10 Å for Ge–Te (2.92 to 3.03 Å long, and changing most at 2.99).", "For the three strongest lines above 50 cm⁻¹ by the unsettled areas, the sites with at least 15% of the kinetic energy are: Ge2 (56%) and Ge3 (38%) in the A1g line at 77 cm⁻¹; Ge3 (41%), Te1 (31%) and Ge2 (26%) in the A1g line at 133 cm⁻¹; Te1 (59%), Ge3 (17%) and Ge2 (16%) in the A1g line at 98 cm⁻¹. An element's sites are numbered in the structure's order.", "With a least direct gap of only 0.09 eV in r²SCAN+rVV10, the Raman strengths are rough, and in our test a gap of 1.2 eV gave ZnO the wrong strongest line. They grow fast as a gap narrows, so any error in the gap shows in them, and a laser of 2.33 eV that is near the real gap, or above it, gives other strengths, by resonance.", "An imaginary frequency means that in r²SCAN+rVV10 the crystal would distort along that vibration. Moving the atoms along the vibration at 118i cm⁻¹ would lower the space group to Imm2 or Fmm2, or further, depending on how its components are combined.", "An imaginary mode, Eu at 118i cm⁻¹, isn't Raman-active, and so isn't among the lines.", "Its harmonic spectrum, by frozen waves, has a mode of 118i cm⁻¹ at Γ, so the crystal may distort at 0 K, and all of this is for the undistorted structure.", "The remaining notes are on the crystal's structure and ground state.", "In r²SCAN+rVV10, a gap as narrow as this crystal's is often half the real one, or less."]}, "run_times": {"this_property": ["r²SCAN+rVV10 finite-difference Γ-point phonons with their ground state (10 atoms, 400 k-points): 6.0 min on 16 vCPUs (AMD EPYC).", "r²SCAN DFPT Raman tensors and χ⁽²⁾ with their ground state (10 atoms, 49 k-points, 2,187-point k-mesh for the density and further k-points of its own for the field's response): 5.7 h on 16 vCPUs (AMD EPYC).", "Together these used 93 vCPU-hours."]}}